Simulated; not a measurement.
{"formula": "La2ScPt4Ge3", "space_group": "P-4m2", "property": "plasma frequency and Fermi velocity", "method": {"name": "r²SCAN", "program": "The DFT code and BoltzTraP2 26.3.1", "known_error": "In our tests on 28 metals, its plasma frequencies missed the measured ones by 13% in the median and were mostly too high, most of all in the magnets Fe and FeSn, at 1.7 and 2.6 times the measured."}, "notes": ["BoltzTraP2 interpolated the bands from 654 irreducible k-points. The sums over the Fermi surface are at 300 K, without spin–orbit coupling. The plasma frequency is Drude's, unscreened. All electrons are taken to have one mean free path λ, which isn't calculated. Correlations that make electrons heavier are left out."], "structure": {"cell": {"a": 4.332, "c": 10.711}, "sites": [["La", "2g", 0, 0.5, 0.2642], ["Sc", "1a", 0, 0, 0], ["Pt", "1c", 0.5, 0.5, 0.5], ["Pt", "1d", 0, 0, 0.5], ["Pt", "2g", 0, 0.5, 0.8569], ["Ge", "1b", 0.5, 0.5, 0], ["Ge", "2g", 0, 0.5, 0.6255]], "relaxed_in": "r²SCAN", "starting_structure": "a calculated one from the Alexandria database"}, "values": {"plasma_frequency_eV": 3.35, "rms_fermi_velocity_1e5_m_per_s": 3.23, "resistivity_times_mean_free_path_1e-16_ohm_m2": 16.5, "lowest_plasma_frequency_eV": 2.78, "highest_plasma_frequency_eV": 3.6, "resistivity_times_mean_free_path_along_best_axis_1e-16_ohm_m2": 14.0, "resistivity_times_mean_free_path_along_worst_axis_1e-16_ohm_m2": 25.8}, "ground_state": {"method": "r²SCAN", "program": "dft", "energy_above_hull_meV_per_atom": 76, "magnetic_order": "none"}, "notes_on_the_results": {"notes": ["The plasma frequency is 3.60 eV in the ab plane and 2.78 along c, with a root mean square of 3.35. On their own k-mesh, these sums have 0.83 states per eV and atom at the Fermi level.", "The resistivity times λ is 14.0 × 10⁻¹⁶ Ω m² in the ab plane and 25.8 along c, with a harmonic mean of 16.5."]}, "run_times": {"this_property": ["r²SCAN single point with band energies (10 atoms, 256 k-points, bands at 50 k-points): 52 s on 4 vCPUs (Intel Xeon).", "r²SCAN single point with band energies, 6 runs (10 atoms, 256 k-points): from 11 s (bands at 105 k-points) to 50 s (bands at 654 k-points) on 16 vCPUs, summing to 2.6 min.", "BoltzTraP2, band interpolation and Boltzmann transport, 4 runs (10 atoms, 7 bands): from 2 s (50 irreducible k-points) to 10 s (654 irreducible k-points) on 4 vCPUs (AMD EPYC), summing to 22 s.", "Together these used 47 vCPU-minutes."]}}